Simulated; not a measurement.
{"material": "amorphous Tb₀.₆P₀.₄O₁.₉ on Ge₇Sn", "family": "amorphous insulators on silicon, germanium and other cubic channels", "design": {"channel": "Ge7Sn", "host": "Tb", "guest": "P", "share": 0.4, "nitrogen": 0}, "what": "one periodic stack of amorphous Tb₀.₆P₀.₄O₁.₉ and Ge₇Sn(001), with two interfaces", "formula": "Sn12Tb28Ge76O103P18", "method": "A stack is periodic, with two abrupt interfaces on Ge₇Sn(001), and has no native oxide, interlayer, hydrogen or fixed charge. The insulator has just enough extra anions to take the electrons of the faces' cut bonds. The channel is an unstrained, ordered cell of eight atoms, and not a random alloy. The insulator was melted and quenched between the faces by the learned potential PET-MAD, with every mass set to 25 u, under restraints that keep the channel whole, its back bonds free of anions, the anions apart and the film unpolarised. Then r²SCAN relaxed it for up to about eight steps at one k-point, with the channel's inner planes held, and lined up the two sides by the potentials at their atoms. The insulator's edges are medians over 6 cells of the glass alone, which PET-MAD quenched and r²SCAN relaxed. They are from PBE0 with 1/ε∞ of exact exchange, in one snapshot of PET-MAD's zero-point and 300 K vibrations. The channel's edges are HSE06's at r²SCAN's lattice, with the valence edge raised as spin–orbit coupling raises r²SCAN's. The code is our DFT code, but for the channel's lattice and spin–orbit shift and the glass's ε∞, which are VASP's.", "check_against_measurements": {"summary": "This method failed its check, against internal photoemission from one group on 12 channels and photoemission from seven groups on silicon. Between channels, a change in the insulator's conduction edge over the channel's valence edge was 0.68 eV off (root mean square), where 0.5 was allowed and predicting no change gives 0.70. A change of insulator was 0.69 eV off for electrons, against 0.64, and 0.87 for holes, against 0.92. Without silica, both were about twice as far off as predicting no change. Against internal photoemission, the conduction edges of insulators other than silica lay 0.5 eV too low on silicon, on average, and 0.5 eV too high on germanium. Barriers for holes were 0.7 eV too high on average, and Al₂O₃'s and HfO₂'s on silicon 0.9 to 2.3 eV too high. Nine of the alloy channels weren't compared, SiGe among them. The channel's gap, which the barrier for electrons subtracts, is unchecked, as are the density, the permittivity and the bonds.", "properties": {}}, "known_limit": "Where our DFT code holds a lanthanide's 4f shell in the core, it uses pslibrary's PAW files with an added f projector. That projector was set by agreement with VASP, so a repeat in VASP isn't wholly independent.", "caveats": ["The potential feels no long-range field, and it sets where the ions near the interface end up, and so the interface's dipole. Melting eight pairs again in r²SCAN moved their mean barriers by up to 0.7 eV, and the standard errors leave that out.", "A stack has a gap if r²SCAN gives it over 0.3 eV at its one k-point. The others are averaged in, and the mean is unsound if they are the majority.", "The learned potential treated Tb as Y. DFT has Tb with its 4f shell in the core, so the edges leave out any 4f levels.", "By our own rule, a cell is partly crystallised if its cations' strongest Bragg peak is over half a perfect crystal's. Glassy ones have 0.15 to 0.4 of it, and some lie between.", "The hybrid's gaps of these glasses can miss those of real films by about 2 eV either way. Silica's is 9.9 eV against a measured 8.9 (Afanas'ev and Stesmans, 2000)."], "caution": "Some of these results are doubtful; see the notes after them.", "this_stack": {"electron_barrier_ev": 3.688, "hole_barrier_ev": 3.572, "r2scan_gap_at_one_k_point_ev": 0.578}, "mean_of_all_stacks": {"electron_barrier_ev": 3.927, "hole_barrier_ev": 3.334, "percent_with_a_gap": 70.0}, "partly_crystallised": false, "strongest_bragg_peak_of_the_cations": 0.179, "mean_atom_of_the_channel_faces": {"bonds_to_insulator_anions": 2.125, "bonds_to_insulator_cations": 0.0, "bonds_along_the_face": 0.0, "share_with_under_four_bonds": 0.0}, "largest_force_left_ev_angstrom": 0.327, "quench_ps": 13.8, "structure_from_learned_potential": {"lattice_angstrom": [[11.592, 0.0, 0.0], [0.0, 11.592, 0.0], [0.0, 0.0, 32.531]], "sites_fractional": [["Ge", 0.9828, 0.9903, 0.4497], ["Ge", 0.2457, 0.277, 0.4466], ["Ge", 0.9937, 0.4807, 0.4516], ["Ge", 0.2788, 0.7772, 0.4484], ["Ge", 0.4921, 0.9702, 0.4526], ["Ge", 0.8001, 0.2773, 0.4649], ["Ge", 0.4837, 0.4644, 0.4535], ["Ge", 0.7698, 0.7908, 0.456], ["Ge", 0.1231, 0.3836, 0.3979], ["Sn", 0.3754, 0.1209, 0.4081], ["Ge", 0.124, 0.8765, 0.4054], ["Sn", 0.3929, 0.627, 0.4029], ["Ge", 0.6356, 0.3602, 0.4096], ["Sn", 0.8672, 0.1334, 0.4018], ["Ge", 0.6297, 0.8764, 0.4035], ["Sn", 0.8675, 0.631, 0.409], ["Ge", 0.0021, 0.256, 0.3558], ["Ge", 0.2442, 0.9974, 0.3588], ["Ge", 0.0047, 0.7507, 0.3594], ["Ge", 0.2527, 0.5045, 0.3562], ["Ge", 0.5046, 0.2521, 0.3597], ["Ge", 0.7441, 0.9981, 0.3565], ["Ge", 0.5127, 0.758, 0.3559], ["Ge", 0.7438, 0.4947, 0.3606], ["Ge", 0.125, 0.125, 0.3133], ["Ge", 0.375, 0.375, 0.3133], ["Ge", 0.125, 0.625, 0.3133], ["Ge", 0.375, 0.875, 0.3133], ["Ge", 0.625, 0.125, 0.3133], ["Ge", 0.875, 0.375, 0.3133], ["Ge", 0.625, 0.625, 0.3133], ["Ge", 0.875, 0.875, 0.3133], ["Ge", 0.0041, 0.9959, 0.2702], ["Ge", 0.2459, 0.2541, 0.2702], ["Ge", 0.0041, 0.4959, 0.2702], ["Ge", 0.2459, 0.7541, 0.2702], ["Ge", 0.5041, 0.9959, 0.2702], ["Ge", 0.7459, 0.2541, 0.2702], ["Ge", 0.5041, 0.4959, 0.2702], ["Ge", 0.7459, 0.7541, 0.2702], ["Ge", 0.125, 0.375, 0.2242], ["Sn", 0.375, 0.125, 0.2242], ["Ge", 0.125, 0.875, 0.2242], ["Sn", 0.375, 0.625, 0.2242], ["Ge", 0.625, 0.375, 0.2242], ["Sn", 0.875, 0.125, 0.2242], ["Ge", 0.625, 0.875, 0.2242], ["Sn", 0.875, 0.625, 0.2242], ["Ge", 0.0041, 0.2541, 0.1782], ["Ge", 0.2459, 0.9959, 0.1782], ["Ge", 0.0041, 0.7541, 0.1782], ["Ge", 0.2459, 0.4959, 0.1782], ["Ge", 0.5041, 0.2541, 0.1782], ["Ge", 0.7459, 0.9959, 0.1782], ["Ge", 0.5041, 0.7541, 0.1782], ["Ge", 0.7459, 0.4959, 0.1782], ["Ge", 0.125, 0.125, 0.1351], ["Ge", 0.375, 0.375, 0.1351], ["Ge", 0.125, 0.625, 0.1351], ["Ge", 0.375, 0.875, 0.1351], ["Ge", 0.625, 0.125, 0.1351], ["Ge", 0.875, 0.375, 0.1351], ["Ge", 0.625, 0.625, 0.1351], ["Ge", 0.875, 0.875, 0.1351], ["Ge", 0.0109, 0.9928, 0.09], ["Ge", 0.2461, 0.2539, 0.0892], ["Ge", 0.0101, 0.4935, 0.093], ["Ge", 0.2533, 0.7444, 0.0916], ["Ge", 0.4964, 0.0039, 0.091], ["Ge", 0.7545, 0.2496, 0.0903], ["Ge", 0.5091, 0.4943, 0.0895], ["Ge", 0.7466, 0.751, 0.094], ["Ge", 0.1346, 0.3871, 0.0445], ["Sn", 0.3807, 0.1382, 0.038], ["Ge", 0.1423, 0.8717, 0.0465], ["Sn", 0.368, 0.6075, 0.0412], ["Ge", 0.6525, 0.3904, 0.0441], ["Sn", 0.8811, 0.1172, 0.0418], ["Ge", 0.6221, 0.8703, 0.0525], ["Sn", 0.8927, 0.6376, 0.0497], ["Ge", 0.0001, 0.2731, 0.0005], ["Ge", 0.2824, 0.9636, 0.9972], ["Ge", 0.0117, 0.7689, 0.9989], ["Ge", 0.2612, 0.4818, 0.9798], ["Ge", 0.5583, 0.2467, 0.9995], ["Ge", 0.7192, 0.9956, 0.0024], ["Ge", 0.5033, 0.7595, 0.0031], ["Ge", 0.811, 0.4919, 0.9951], ["O", 0.7627, 0.3042, 0.7401], ["O", 0.6855, 0.4342, 0.8884], ["O", 0.0512, 0.5365, 0.5028], ["O", 0.3164, 0.6216, 0.9511], ["O", 0.0561, 0.0702, 0.4855], ["O", 0.1527, 0.4404, 0.9435], ["O", 0.6774, 0.784, 0.7531], ["O", 0.2996, 0.9677, 0.7226], ["O", 0.0072, 0.4822, 0.8219], ["O", 0.5829, 0.273, 0.5347], ["O", 0.1596, 0.3649, 0.8573], ["Tb", 0.2196, 0.1747, 0.626], ["Tb", 0.2048, 0.5763, 0.7368], ["O", 0.7913, 0.9425, 0.7231], ["O", 0.9295, 0.9335, 0.6409], ["Tb", 0.4278, 0.3992, 0.676], ["O", 0.2974, 0.5964, 0.7966], ["Tb", 0.78, 0.0154, 0.8572], ["O", 0.4348, 0.0505, 0.7927], ["Tb", 0.44, 0.3906, 0.5707], ["O", 0.6883, 0.9397, 0.9533], ["O", 0.5792, 0.9508, 0.7247], ["O", 0.9422, 0.344, 0.4699], ["Tb", 0.786, 0.272, 0.9097], ["O", 0.1887, 0.8409, 0.6129], ["Tb", 0.2476, 0.755, 0.8239], ["O", 0.6132, 0.106, 0.0078], ["P", 0.8235, 0.9194, 0.6117], ["Tb", 0.7187, 0.6581, 0.5594], ["O", 0.8407, 0.7998, 0.8238], ["O", 0.3861, 0.2826, 0.8806], ["O", 0.6407, 0.4666, 0.5625], ["Tb", 0.3267, 0.4396, 0.8288], ["P", 0.686, 0.3559, 0.5431], ["O", 0.9277, 0.8585, 0.9654], ["O", 0.5907, 0.0951, 0.6033], ["O", 0.1045, 0.885, 0.7008], ["O", 0.6125, 0.2815, 0.9495], ["O", 0.5405, 0.4034, 0.8358], ["O", 0.5454, 0.6969, 0.5836], ["Tb", 0.9016, 0.3983, 0.7687], ["P", 0.6861, 0.9196, 0.7497], ["O", 0.2854, 0.7862, 0.6801], ["O", 0.7254, 0.3989, 0.6496], ["O", 0.6865, 0.9637, 0.7944], ["O", 0.0596, 0.7688, 0.8283], ["O", 0.7543, 0.4295, 0.8143], ["O", 0.1281, 0.1262, 0.882], ["O", 0.8856, 0.3624, 0.9744], ["O", 0.7076, 0.7387, 0.5002], ["O", 0.7165, 0.8869, 0.6364], ["Tb", 0.9671, 0.0132, 0.7121], ["O", 0.0805, 0.6191, 0.6674], ["O", 0.5843, 0.199, 0.7667], ["O", 0.4538, 0.0105, 0.8662], ["Tb", 0.0202, 0.5621, 0.9177], ["P", 0.967, 0.6064, 0.6918], ["O", 0.6285, 0.1892, 0.6945], ["O", 0.3071, 0.3407, 0.6277], ["Tb", 0.6771, 0.0948, 0.5382], ["P", 0.4792, 0.6567, 0.6208], ["O", 0.3401, 0.257, 0.7185], ["O", 0.0571, 0.612, 0.5785], ["P", 0.9486, 0.7986, 0.8504], ["O", 0.5825, 0.7319, 0.9565], ["Tb", 0.1826, 0.4785, 0.6226], ["Tb", 0.4536, 0.0856, 0.7215], ["O", 0.2001, 0.1788, 0.7699], ["O", 0.9606, 0.3758, 0.8876], ["Tb", 0.2138, 0.2646, 0.915], ["Tb", 0.6462, 0.7697, 0.8202], ["P", 0.0192, 0.2521, 0.6808], ["O", 0.0999, 0.1446, 0.6846], ["O", 0.339, 0.405, 0.4438], ["O", 0.9008, 0.1956, 0.6698], ["O", 0.7396, 0.3883, 0.5008], ["O", 0.412, 0.878, 0.9801], ["P", 0.4806, 0.1624, 0.6146], ["Tb", 0.516, 0.1981, 0.8315], ["Tb", 0.032, 0.0299, 0.9268], ["Tb", 0.5119, 0.8853, 0.9182], ["O", 0.364, 0.3773, 0.9625], ["O", 0.2211, 0.3967, 0.764], ["P", 0.3178, 0.6406, 0.9045], ["O", 0.9953, 0.5688, 0.7357], ["O", 0.3474, 0.6967, 0.616], ["Tb", 0.7335, 0.215, 0.6361], ["P", 0.028, 0.3718, 0.8463], ["O", 0.2068, 0.9847, 0.9523], ["P", 0.6376, 0.2737, 0.732], ["O", 0.1975, 0.6363, 0.884], ["O", 0.2681, 0.9516, 0.8275], ["O", 0.0736, 0.3275, 0.6474], ["O", 0.1899, 0.3094, 0.4957], ["O", 0.3937, 0.176, 0.5798], ["Tb", 0.0221, 0.7693, 0.6226], ["O", 0.8774, 0.8932, 0.4721], ["P", 0.3123, 0.8312, 0.6308], ["O", 0.1127, 0.1552, 0.5777], ["Tb", 0.4963, 0.3957, 0.9137], ["O", 0.8574, 0.812, 0.5847], ["Tb", 0.0355, 0.2193, 0.5262], ["O", 0.9251, 0.7156, 0.8876], ["O", 0.9015, 0.7185, 0.6851], ["O", 0.5728, 0.0137, 0.4942], ["O", 0.5314, 0.2847, 0.6256], ["P", 0.6589, 0.4667, 0.8427], ["O", 0.8178, 0.1659, 0.5011], ["O", 0.6715, 0.8556, 0.8805], ["O", 0.5612, 0.3783, 0.7244], ["O", 0.075, 0.2006, 0.9612], ["O", 0.9895, 0.2696, 0.819], ["O", 0.4517, 0.4806, 0.5061], ["O", 0.5234, 0.7072, 0.661], ["O", 0.9807, 0.0295, 0.7759], ["O", 0.3827, 0.8743, 0.4703], ["Tb", 0.6946, 0.7535, 0.6831], ["P", 0.2794, 0.2777, 0.7599], ["Tb", 0.7742, 0.7677, 0.9345], ["O", 0.2801, 0.4862, 0.5653], ["O", 0.8045, 0.0309, 0.5873], ["O", 0.3716, 0.7573, 0.8928], ["O", 0.4737, 0.5243, 0.6234], ["O", 0.0732, 0.6587, 0.9697], ["O", 0.9604, 0.9238, 0.8691], ["P", 0.2275, 0.8612, 0.7152], ["O", 0.2244, 0.777, 0.7521], ["O", 0.7654, 0.2839, 0.5715], ["O", 0.6815, 0.1743, 0.8628], ["O", 0.3734, 0.2848, 0.7938], ["P", 0.4013, 0.9626, 0.8254], ["O", 0.391, 0.5417, 0.8854], ["O", 0.0275, 0.4046, 0.563], ["P", 0.7601, 0.5173, 0.662], ["O", 0.8711, 0.5552, 0.5449], ["O", 0.2853, 0.5131, 0.6849], ["Tb", 0.1049, 0.0884, 0.8162], ["O", 0.7491, 0.6131, 0.6297], ["O", 0.899, 0.5036, 0.6708], ["O", 0.6354, 0.5966, 0.8408], ["O", 0.713, 0.5652, 0.7019], ["P", 0.9968, 0.5255, 0.5487], ["O", 0.4161, 0.1121, 0.6522], ["O", 0.2349, 0.6886, 0.4876], ["O", 0.4497, 0.8398, 0.8177], ["O", 0.8246, 0.5806, 0.9502], ["O", 0.8648, 0.1067, 0.9087], ["Tb", 0.2544, 0.5102, 0.5031], ["O", 0.0078, 0.3156, 0.7215]]}, "structure_after_r2scan": {"lattice_angstrom": [[11.592, 0.0, 0.0], [0.0, 11.592, 0.0], [0.0, 0.0, 32.531]], "sites_fractional": [["Ge", 0.9807, 0.9792, 0.4484], ["Ge", 0.2376, 0.2752, 0.4445], ["Ge", 0.9861, 0.4753, 0.4499], ["Ge", 0.2718, 0.7724, 0.4479], ["Ge", 0.4846, 0.9654, 0.4503], ["Ge", 0.7896, 0.2719, 0.4629], ["Ge", 0.4756, 0.4639, 0.4528], ["Ge", 0.7609, 0.7873, 0.4546], ["Ge", 0.1185, 0.3837, 0.3972], ["Sn", 0.3697, 0.1203, 0.4086], ["Ge", 0.1228, 0.8718, 0.4022], ["Sn", 0.3879, 0.6265, 0.4009], ["Ge", 0.6301, 0.3619, 0.4072], ["Sn", 0.8691, 0.1268, 0.4005], ["Ge", 0.6254, 0.876, 0.4031], ["Sn", 0.8635, 0.6291, 0.4094], ["Ge", 0.0002, 0.2547, 0.3551], ["Ge", 0.244, 0.9964, 0.3579], ["Ge", 0.0008, 0.7467, 0.3586], ["Ge", 0.2497, 0.5015, 0.3558], ["Ge", 0.5011, 0.2489, 0.3595], ["Ge", 0.741, 0.9959, 0.356], ["Ge", 0.5121, 0.7564, 0.3554], ["Ge", 0.7433, 0.4944, 0.3597], ["Ge", 0.125, 0.125, 0.3133], ["Ge", 0.375, 0.375, 0.3133], ["Ge", 0.125, 0.625, 0.3133], ["Ge", 0.375, 0.875, 0.3133], ["Ge", 0.625, 0.125, 0.3133], ["Ge", 0.875, 0.375, 0.3133], ["Ge", 0.625, 0.625, 0.3133], ["Ge", 0.875, 0.875, 0.3133], ["Ge", 0.0041, 0.9959, 0.2702], ["Ge", 0.2459, 0.2541, 0.2702], ["Ge", 0.0041, 0.4959, 0.2702], ["Ge", 0.2459, 0.7541, 0.2702], ["Ge", 0.5041, 0.9959, 0.2702], ["Ge", 0.7459, 0.2541, 0.2702], ["Ge", 0.5041, 0.4959, 0.2702], ["Ge", 0.7459, 0.7541, 0.2702], ["Ge", 0.125, 0.375, 0.2242], ["Sn", 0.375, 0.125, 0.2242], ["Ge", 0.125, 0.875, 0.2242], ["Sn", 0.375, 0.625, 0.2242], ["Ge", 0.625, 0.375, 0.2242], ["Sn", 0.875, 0.125, 0.2242], ["Ge", 0.625, 0.875, 0.2242], ["Sn", 0.875, 0.625, 0.2242], ["Ge", 0.0041, 0.2541, 0.1782], ["Ge", 0.2459, 0.9959, 0.1782], ["Ge", 0.0041, 0.7541, 0.1782], ["Ge", 0.2459, 0.4959, 0.1782], ["Ge", 0.5041, 0.2541, 0.1782], ["Ge", 0.7459, 0.9959, 0.1782], ["Ge", 0.5041, 0.7541, 0.1782], ["Ge", 0.7459, 0.4959, 0.1782], ["Ge", 0.125, 0.125, 0.1351], ["Ge", 0.375, 0.375, 0.1351], ["Ge", 0.125, 0.625, 0.1351], ["Ge", 0.375, 0.875, 0.1351], ["Ge", 0.625, 0.125, 0.1351], ["Ge", 0.875, 0.375, 0.1351], ["Ge", 0.625, 0.625, 0.1351], ["Ge", 0.875, 0.875, 0.1351], ["Ge", 0.0087, 0.9947, 0.0904], ["Ge", 0.242, 0.2568, 0.0897], ["Ge", 0.0067, 0.4982, 0.0924], ["Ge", 0.2516, 0.7438, 0.0916], ["Ge", 0.4949, 0.0062, 0.0919], ["Ge", 0.7521, 0.2504, 0.0903], ["Ge", 0.5075, 0.4953, 0.0898], ["Ge", 0.7448, 0.7514, 0.0943], ["Ge", 0.1274, 0.3867, 0.044], ["Sn", 0.3776, 0.1406, 0.0392], ["Ge", 0.1406, 0.874, 0.0475], ["Sn", 0.3666, 0.6079, 0.0407], ["Ge", 0.6474, 0.3889, 0.0441], ["Sn", 0.8754, 0.1159, 0.0413], ["Ge", 0.6203, 0.8736, 0.054], ["Sn", 0.8876, 0.6411, 0.0479], ["Ge", 0.9902, 0.2745, 0.0014], ["Ge", 0.2791, 0.9682, 0.999], ["Ge", 0.0084, 0.7758, 0.9996], ["Ge", 0.2516, 0.4797, 0.9827], ["Ge", 0.5533, 0.2462, 0.9998], ["Ge", 0.7114, 0.9975, 0.0028], ["Ge", 0.4983, 0.7643, 0.0066], ["Ge", 0.8042, 0.4921, 0.9953], ["O", 0.7535, 0.2776, 0.74], ["O", 0.6686, 0.4313, 0.8842], ["O", 0.0381, 0.5294, 0.5017], ["O", 0.3092, 0.6152, 0.9517], ["O", 0.0538, 0.0586, 0.484], ["O", 0.1414, 0.4428, 0.9458], ["O", 0.6938, 0.7802, 0.7534], ["O", 0.2988, 0.9424, 0.7213], ["O", 0.0009, 0.4757, 0.8192], ["O", 0.5709, 0.2656, 0.531], ["O", 0.1502, 0.3653, 0.8593], ["Tb", 0.2067, 0.1692, 0.6238], ["Tb", 0.1849, 0.5586, 0.738], ["O", 0.7873, 0.9587, 0.7251], ["O", 0.9168, 0.9199, 0.6399], ["Tb", 0.4203, 0.3826, 0.6772], ["O", 0.2798, 0.579, 0.7961], ["Tb", 0.8133, 0.0372, 0.8395], ["O", 0.4258, 0.0321, 0.7902], ["Tb", 0.428, 0.3792, 0.5697], ["O", 0.6849, 0.9413, 0.9534], ["O", 0.5773, 0.9275, 0.7217], ["O", 0.9316, 0.3372, 0.4646], ["Tb", 0.7764, 0.2684, 0.9067], ["O", 0.1642, 0.822, 0.6103], ["Tb", 0.2369, 0.7393, 0.8249], ["O", 0.6004, 0.102, 0.005], ["P", 0.8081, 0.9115, 0.6125], ["Tb", 0.6978, 0.6522, 0.558], ["O", 0.8358, 0.8274, 0.8282], ["O", 0.3821, 0.2763, 0.8813], ["O", 0.6271, 0.4578, 0.5609], ["Tb", 0.3195, 0.4219, 0.8277], ["P", 0.6732, 0.348, 0.5411], ["O", 0.9275, 0.8674, 0.9657], ["O", 0.5745, 0.0829, 0.6006], ["O", 0.087, 0.8931, 0.7119], ["O", 0.607, 0.2798, 0.949], ["O", 0.526, 0.3914, 0.8307], ["O", 0.52, 0.6876, 0.5839], ["Tb", 0.8908, 0.3825, 0.7693], ["P", 0.6845, 0.9145, 0.7492], ["O", 0.2397, 0.7696, 0.6793], ["O", 0.7012, 0.3914, 0.6481], ["O", 0.6706, 0.9611, 0.7932], ["O", 0.0458, 0.7571, 0.8245], ["O", 0.7412, 0.4145, 0.8113], ["O", 0.1312, 0.127, 0.8843], ["O", 0.8794, 0.3646, 0.9748], ["O", 0.6962, 0.7368, 0.4989], ["O", 0.7019, 0.8808, 0.6378], ["Tb", 0.9611, 0.03, 0.7214], ["O", 0.062, 0.6028, 0.6678], ["O", 0.5687, 0.1819, 0.7656], ["O", 0.4475, 0.9978, 0.8638], ["Tb", 0.01, 0.5639, 0.9198], ["P", 0.9474, 0.5925, 0.6915], ["O", 0.6097, 0.179, 0.6932], ["O", 0.2986, 0.3337, 0.627], ["Tb", 0.6698, 0.0869, 0.5366], ["P", 0.4572, 0.6447, 0.6216], ["O", 0.3296, 0.2379, 0.7197], ["O", 0.0438, 0.5921, 0.5782], ["P", 0.95, 0.8055, 0.851], ["O", 0.577, 0.7321, 0.9608], ["Tb", 0.1837, 0.481, 0.6242], ["Tb", 0.4469, 0.0663, 0.7198], ["O", 0.1716, 0.1567, 0.7649], ["O", 0.9483, 0.381, 0.8869], ["Tb", 0.2083, 0.2687, 0.9186], ["Tb", 0.64, 0.7672, 0.8222], ["P", 0.0065, 0.2494, 0.6768], ["O", 0.0848, 0.1395, 0.6801], ["O", 0.3361, 0.3986, 0.4432], ["O", 0.8883, 0.1979, 0.6645], ["O", 0.7314, 0.3817, 0.4998], ["O", 0.4062, 0.8793, 0.9826], ["P", 0.466, 0.1507, 0.6125], ["Tb", 0.5071, 0.1818, 0.832], ["Tb", 0.0256, 0.0305, 0.9292], ["Tb", 0.5053, 0.8798, 0.9201], ["O", 0.3518, 0.3734, 0.9631], ["O", 0.207, 0.3754, 0.7634], ["P", 0.307, 0.6354, 0.9054], ["O", 0.9735, 0.5534, 0.7354], ["O", 0.3221, 0.6784, 0.6181], ["Tb", 0.7177, 0.2043, 0.6343], ["P", 0.0199, 0.3713, 0.8469], ["O", 0.2061, 0.9918, 0.9537], ["P", 0.6257, 0.2579, 0.7323], ["O", 0.185, 0.6375, 0.8859], ["O", 0.26, 0.9388, 0.8269], ["O", 0.0656, 0.3285, 0.6459], ["O", 0.1797, 0.3046, 0.4935], ["O", 0.3798, 0.1694, 0.5778], ["Tb", 0.9959, 0.7499, 0.6201], ["O", 0.8709, 0.8883, 0.4701], ["P", 0.2826, 0.8145, 0.6318], ["O", 0.1011, 0.1475, 0.5751], ["Tb", 0.4862, 0.3945, 0.9147], ["O", 0.8333, 0.8046, 0.5836], ["Tb", 0.0242, 0.2113, 0.5233], ["O", 0.9222, 0.7269, 0.8884], ["O", 0.8844, 0.7057, 0.6844], ["O", 0.5671, 0.007, 0.4919], ["O", 0.5187, 0.2719, 0.6239], ["P", 0.6431, 0.4564, 0.838], ["O", 0.8113, 0.1603, 0.4989], ["O", 0.6534, 0.824, 0.8843], ["O", 0.5551, 0.3672, 0.7265], ["O", 0.0635, 0.2029, 0.9614], ["O", 0.9834, 0.2642, 0.8215], ["O", 0.4445, 0.4803, 0.5052], ["O", 0.4995, 0.697, 0.6616], ["O", 0.9438, 0.0472, 0.7883], ["O", 0.3761, 0.8689, 0.4685], ["Tb", 0.6712, 0.7455, 0.6837], ["P", 0.2591, 0.2533, 0.7597], ["Tb", 0.767, 0.7707, 0.9359], ["O", 0.2682, 0.4761, 0.5637], ["O", 0.7897, 0.0245, 0.5887], ["O", 0.3646, 0.7501, 0.8934], ["O", 0.4564, 0.5122, 0.6236], ["O", 0.0671, 0.6647, 0.9703], ["O", 0.9886, 0.9282, 0.8663], ["P", 0.2098, 0.8484, 0.7179], ["O", 0.2117, 0.7598, 0.7531], ["O", 0.749, 0.2738, 0.5697], ["O", 0.6826, 0.1752, 0.8565], ["O", 0.3428, 0.2497, 0.7969], ["P", 0.3935, 0.9472, 0.8238], ["O", 0.3734, 0.5343, 0.8843], ["O", 0.997, 0.3889, 0.558], ["P", 0.7394, 0.5085, 0.6609], ["O", 0.8566, 0.5567, 0.5431], ["O", 0.2785, 0.5, 0.6869], ["Tb", 0.1048, 0.0773, 0.8229], ["O", 0.7296, 0.6056, 0.6288], ["O", 0.8777, 0.4921, 0.6694], ["O", 0.6216, 0.5854, 0.8317], ["O", 0.6921, 0.5564, 0.7007], ["P", 0.9787, 0.5136, 0.5469], ["O", 0.4013, 0.1001, 0.6499], ["O", 0.22, 0.6862, 0.4863], ["O", 0.4396, 0.8242, 0.8163], ["O", 0.8173, 0.5788, 0.9498], ["O", 0.8715, 0.1109, 0.8998], ["Tb", 0.2431, 0.5051, 0.5015], ["O", 0.9938, 0.3022, 0.7194]]}, "definitions": "The barrier for holes is the channel's valence edge less the insulator's, and that for electrons is the insulator's conduction edge less the channel's. By our own rule, the glass's valence edge passes over one filled level for every 20 anions, which in oxides usually puts it 0.2 to 0.7 eV under the highest, and with nitrogen can put it further. Its conduction edge passes over up to as many empty levels that are spread over fewer than ten atoms.", "notes_on_the_results": {"caveats": ["The channel has next to no gap in this calculation, and any that the real one has would lower the barrier for electrons."]}, "run_times": ["r²SCAN and HSE06 on the channel's crystal in our DFT code (8 atoms): 55 s on 16 vCPUs (Intel Xeon).", "melt, quench and vibrations of the glass with PET-MAD, 6 runs (104 atoms): 1,727 to 1,852 s each on 4 vCPUs (AMD EPYC).", "r²SCAN relaxation of the glass in our DFT code, 6 runs (104 atoms): 229 to 888 s each on 16 vCPUs (AMD EPYC, Intel Xeon).", "levels of the glass in our DFT code, once with HSE06 and twice with dielectric-dependent PBE0, 6 runs (104 atoms): 313 to 579 s each on 16 vCPUs (Intel Xeon).", "melt and quench of the insulator on the channel with PET-MAD, 10 runs (237 atoms): 518 to 1,222 s each on 16 vCPUs (AMD EPYC, Intel Xeon).", "r²SCAN relaxation of the stack in our DFT code, 10 runs (237 atoms): 330 to 985 s each on 16 vCPUs (AMD EPYC, Intel Xeon)."]}